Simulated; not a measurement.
{"formula": "KTlAg2I4", "space_group": "I222", "property": "band gap", "method": {"name": "HSE06, without phonons or spin–orbit coupling, but for the values that name the coupling", "program": "dft", "known_error": "In our tests on 80 compounds of Cu or Ag, HSE06 missed the measured gap by 0.35 eV on average, and was usually too narrow."}, "notes": ["The change that spin–orbit coupling makes to the gap is from HSE06 made self-consistent with it.", "In our tests on five halides of Tl or Pb, HSE06's gap with the coupling was 0.4 to 1.0 eV narrower than the measured one.", "Coordinates of k are in the reciprocal axes of the conventional cell."], "values": {"band_gap_eV": 2.76, "gap_type": "indirect", "valence_top_at": "zone-boundary point k = (0, 0, 1)", "conduction_bottom_at": "Γ", "least_direct_gap_eV": 3.34, "least_direct_gap_at": "Γ", "band_gap_with_spin_orbit_eV": 2.64, "gap_type_with_spin_orbit": "indirect, but nearly direct", "least_direct_gap_with_spin_orbit_eV": 2.65}, "structure": {"cell": {"a": 8.377, "b": 8.407, "c": 8.407}, "sites": [["K", "2a", 0, 0, 0], ["Tl", "2c", 0, 0, 0.5], ["Ag", "4j", 0, 0.5, 0.1736], ["I", "8k", 0.222, 0.2779, 0.2182]], "relaxed_in": "r²SCAN+rVV10", "starting_structure": "a calculated one from the Alexandria database"}, "ground_state": {"method": "r²SCAN+rVV10", "program": "dft", "energy_above_hull_meV_per_atom": 68, "band_gap_eV": 2.18, "band_gap_with_spin_orbit_eV": 2.1, "magnetic_order": "none"}, "run_times": {"this_property": ["HSE06 single point with band energies, 2 runs (8 atoms): 18 s (16 k-points, bands at 1 k-point) and 38 s (32 k-points, bands at 2 k-points) on 16 vCPUs (Intel Xeon).", "HSE06+SOC single point with band energies (8 atoms, 16 k-points, bands at 1 k-point): 44 s on 16 vCPUs (AMD EPYC).", "Together these used 27 vCPU-minutes."]}}